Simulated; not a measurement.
{"formula": "Ni8Ga", "space_group": "I4/mmm", "property": "Bader charges", "method": {"name": "r²SCAN, with Bader's analysis of the density", "program": "our DFT code", "known_error": "In our tests on over 100 crystals, our DFT code's and VASP's mean charges of an element differed by 0.01 e in the median, and by about 0.3 e at most, in perchlorates, where our DFT code's match a calculation with all the electrons."}, "notes": ["A Bader charge is not an oxidation state: in a salt it's usually smaller, and in an alloy it also counts how the atoms share the space.", "Our own script averages the atoms' charges, and gives any maximum of the density on a bond between two like atoms of a non-metal or metalloid to those atoms.", "Electrons between the atoms, as in an electride, count as an atom's unless the density has a maximum there.", "The remaining notes are on the crystal's structure and ground state.", "r²SCAN can give a metal moments that are too large, or that the real one lacks, and can choose the wrong order."], "structure": {"cell": {"a": 7.421, "c": 3.512}, "sites": [["Ni", "8h", 0.3318, 0.3318, 0], ["Ni", "8i", 0.3355, 0, 0], ["Ga", "2a", 0, 0, 0]], "relaxed_in": "r²SCAN", "starting_structure": "a calculated one from the Alexandria database"}, "values": {"mean_charges_e": {"Ni": -0.06, "Ga": 0.46}, "mean_basin_volumes_Å3": {"Ni": 10.7, "Ga": 10.8}}, "ground_state": {"method": "r²SCAN", "program": "our DFT code", "energy_above_hull_meV_per_atom": 25, "magnetic_order": "ferromagnetic"}, "run_times": {"this_property": ["Our DFT code, r²SCAN single point with Bader charges (9 atoms, 1,029 k-points, spin-polarised): 1.8 min on 4 vCPUs (AMD EPYC)."]}}